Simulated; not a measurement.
{"formula": "Cs2TeO2F4", "space_group": "C2/m", "property": "relaxed structure and formation energy", "method": {"name": "r²SCAN", "program": "dft", "known_error": "On oxides and halides in our tests, it missed measured formation enthalpies by 0.07 eV per atom and volumes by 1% on average. Its competing phases and elements may have used any of our builds. Put on one zero, their energies agreed within 0.13 meV per atom in nine of ten, but about one magnetic run in fifty ended in another state."}, "notes": ["A learned potential took the relaxation's first steps, and DFT finished it. No distortion of lower symmetry was looked for, except any that an order of spins or orbitals brings, so the crystal may be unstable against one.", "The values with spin–orbit coupling rest on a further run, with no atom moved. All the others leave it out.", "The hull is built from a list of measured and predicted phases of these elements, in the same method. Most of those were relaxed by a learned potential and then loosely by DFT, which in a few left the potential's cell as it was.", "The formation energy is relative to bcc Cs, trigonal Te, O₂ molecules and F₂ molecules.", "Our list of phases has no other structure of this formula, so none was compared.", "The gap in r²SCAN is typically 20 to 30% too narrow, by our tests."], "values": {"formation_energy_eV_per_atom": -2.255, "energy_above_hull_meV_per_atom": 0, "cohesive_energy_eV_per_atom": 3.68, "band_gap_eV": 3.93, "gap_is_direct": true, "least_direct_gap_eV": 3.93, "density_g_per_cm3": 4.77, "volume_Å3_per_atom": 19.37, "magnetic_order": "none", "formation_energy_with_spin_orbit_eV_per_atom": -2.247, "band_gap_with_spin_orbit_eV": 3.93, "least_direct_gap_with_spin_orbit_eV": 3.93, "dimensions_of_bonding": 3, "is_polar": false, "nearest_neighbours_Å": {"Te–O": 1.8, "Te–F": 1.96, "Cs–O": 3.14}, "neighbours": {"Cs": "4 O (1 at 3.14, 2 at 3.22 and 1 at 3.27 Å) and 8 F (2 at 3.17, 4 at 3.23 and 2 at 3.38 Å) [distorted CsO₄F₈ anticuboctahedron]", "Te": "2 O at 1.80 Å and 4 F at 1.96 Å", "O": "1 Te at 1.80 Å and 4 Cs (1 at 3.14, 2 at 3.22 and 1 at 3.27 Å)", "F": "1 Te at 1.96 Å and 4 Cs (1 at 3.17, 2 at 3.23 and 1 at 3.38 Å)"}, "shortest_distances_of_other_pairs_Å": {"Cs–Cs": 4.0}, "lowest_mixture_of_other_formulas": [{"formula": "Cs2TeF6", "space_group": "P31c", "share_of_atoms": 0.524, "formation_energy_eV_per_atom": -2.662, "structure_is_from": "our own calculations"}, {"formula": "Cs3TeO3F3", "space_group": "R3", "share_of_atoms": 0.318, "formation_energy_eV_per_atom": -2.143, "structure_is_by_analogy": true}, {"formula": "CsTe2O6", "space_group": "R-3m", "share_of_atoms": 0.095, "formation_energy_eV_per_atom": -1.29, "structure_is_from": "the Materials Project"}, {"formula": "O2", "space_group": "C2/m", "share_of_atoms": 0.064, "formation_energy_eV_per_atom": -0.028, "structure_is_from": "the Materials Project"}], "energy_above_that_mixture_meV_per_atom": -56}, "structure": {"cell": {"a": 10.972, "b": 6.29, "c": 5.059, "beta": 92.74}, "sites": [["Cs", "4i", 0.3234, 0, 0.6924], ["Te", "2a", 0, 0, 0], ["O", "4i", 0.1433, 0, 0.19], ["F", "8j", 0.0637, 0.2249, 0.7773]], "relaxed_in": "r²SCAN", "before_relaxation": {"source": "a calculated one, made by putting other elements into a structure from the Materials Project or the Crystallography Open Database and relaxing it with the learned potential PET-OMat", "space_group": "C2/m", "cell": {"a": 11.208, "b": 6.386, "c": 5.3, "beta": 94.31}, "sites": [["Cs", "4i", 0.3216, 0, 0.7003], ["Te", "2a", 0, 0, 0], ["O", "4i", 0.1445, 0, 0.1849], ["F", "8j", 0.061, 0.2251, 0.7834]]}}, "notes_on_the_results": {"notes": ["The relaxed crystal is itself among the listed phases, one from Alexandria.", "No moments survive from a start with parallel spins.", "The band gap is direct, at Γ."]}, "run_times": {"relaxation_and_ground_state": ["The learned potential PET-MAD, first guess at the structure, which DFT may not use (9 atoms): 14 s on 4 vCPUs (AMD EPYC).", "r²SCAN single point, 3 runs (9 atoms): from 6 s (32 k-points) to 15 s (240 k-points) on 4 vCPUs (Intel Xeon), summing to 29 s.", "r²SCAN relaxation (9 atoms, 50 k-points, 6 steps): 10 s on 4 vCPUs (Intel Xeon).", "r²SCAN single point with band energies, 2 runs (9 atoms, 50 k-points): 9 s (bands at 15 k-points) and 16 s (bands at 106 k-points) on 4 vCPUs (Intel Xeon).", "r²SCAN+SOC single point with band energies (9 atoms, 32 k-points, bands at 10 k-points): 17 s on 4 vCPUs (Intel Xeon).", "Together these used 6.3 vCPU-minutes."]}}